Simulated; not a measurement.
{"material": "amorphous Ta₆₀Zr₄₀ oxide", "family": "optical oxide films and glasses", "design": {"base": "Ta", "second": "Zr", "second_percent": 40, "third": null, "third_percent": 0, "fourth": null, "fourth_percent": 0}, "nominal_atomic_percent": {"O": 69.7, "Ta": 18.18, "Zr": 12.12}, "method": "One cell of this glass, which learned potentials quenched from the melt and DFT then relaxed. One cell's values scatter about the glass's. Springs kept the hot anions from pairing. So fast a quench leaves more disorder than a real glass has, and the composition may really crystallise or unmix. VASP then calculated the cells in r²SCAN+rVV10 at one k-point, without spin. A cell counts as relaxed if no force is over 0.15 eV/Å. A learned potential proposes how the ions follow a strain or a field, and directions in which it slides are pinned. That can leave one cell's modulus a fifth too high. The moduli are Voigt's averages, an upper bound. Neighbours are counted within 1.32 times the cation's usual distance to its three nearest anions, and their means are over the cations. The mean bond length averages each kind of bond's median. The formation energy is from the elements' crystals and molecules, whose runs had their own cutoff and k-meshes, with no correction. The electrons' responses are plain r²SCAN's. The spectrum is of independent electrons on a finer mesh, with the empty bands raised by HSE06's shift. Tauc's line is fitted where α is 30,000 to 200,000 per cm, and no gap is given where it ends well below the cells' lowest transitions. The index is at 633 nm, from ε∞ in a finite field, with that spectrum's dispersion.", "check_against_measurements": {"summary": "Against measurements on dense films and bulk glasses of oxides and oxynitrides, this method's mean error, and its root-mean-square error in a change, were: density 1% low and 5% (45 cases); Young's modulus 18% low and 21% (29 cases); index 1% high and 3% (34 cases); dielectric constant κ 3% low and 37% (76 cases); Tauc gap 13% low and 23% (31 cases, and 1 with no value). Over amorphous materials of all sorts, they were 1% high and 2% for 50 bond lengths, and 1% high and 13% for 53 coordination numbers. No formation energy or thermal conductivity was compared.", "properties": {"density": {"bar": "met", "least_change_taken_as_resolved": "12%"}, "Young's modulus": {"bar": "missed, with an error in a change of 21% (23% among films), against a bar of 11% and 64% for predicting no change", "least_change_taken_as_resolved": "26%"}, "refractive index": {"bar": "missed, with an error in a change of 4.1% among films, against a bar of 3.5% and 19% for predicting no change", "least_change_taken_as_resolved": "7%"}, "dielectric constant κ": {"bar": "missed, with an error in a change of 37% (45% among films), against a bar of 15% and 90% for predicting no change", "least_change_taken_as_resolved": "57%"}, "Tauc gap": {"bar": "missed, with an error in a change of 23%, against a bar of 9% and 39% for predicting no change", "least_change_taken_as_resolved": "26%"}, "mean bond length": {"bar": "missed, with an error in a change of 2.7% among films, against a bar of 2% and 22% for predicting no change", "least_change_taken_as_resolved": "4%"}, "mean coordination number": {"bar": "missed, with an error in a change of 13% (15% among films), against a bar of 10% and 69% for predicting no change", "least_change_taken_as_resolved": "17%"}}}, "known_limit": "In the comparison with measurements, five of nine films with much La or Zr had a calculated κ of 1.6 to 1.8 times the measured one, though two of LaLuO₃ had a third too little. So a rise in κ that comes from adding either may not be real.", "atoms_in_the_cell": {"O": 69, "Ta": 18, "Zr": 12}, "density_g_per_cm3": 7.02, "youngs_modulus_gpa": 105.632, "mean_coordination": 5.933, "mean_bond_length_angstrom": 2.039, "formation_energy_ev_per_atom": -3.272, "static_dielectric_constant": 20.128, "refractive_index": 2.155, "tauc_gap_ev": 4.727, "bulk_modulus_gpa": 97.433, "shear_modulus_gpa": 40.033, "electronic_dielectric_constant": 4.467, "hse06_gap_between_levels_at_gamma_ev": 4.619, "failures": [], "structure_from_the_learned_potential": {"cubic_cell_side_angstrom": 10.939, "positions_angstrom": {"O": [[4.687, 7.949, 7.479], [10.24, 9.348, 9.38], [4.183, 0.639, 3.98], [5.703, 5.813, 4.749], [7.657, 9.654, 8.204], [10.894, 0.214, 1.802], [6.313, 6.367, 1.034], [8.945, 8.96, 4.808], [5.818, 10.226, 6.701], [4.344, 8.644, 4.547], [0.313, 5.5, 9.464], [9.592, 2.601, 3.038], [7.518, 7.039, 3.51], [7.571, 9.298, 2.215], [1.04, 2.395, 0.531], [4.447, 8.758, 9.999], [8.57, 2.835, 5.787], [0.609, 9.065, 6.794], [10.731, 9.053, 3.429], [6.85, 1.381, 10.743], [7.002, 7.905, 6.113], [1.609, 9.566, 10.642], [1.998, 4.909, 0.68], [2.717, 10.428, 1.83], [9.508, 4.023, 7.729], [4.226, 5.881, 9.626], [9.466, 1.495, 10.685], [0.906, 5.849, 6.994], [3.772, 7.308, 1.138], [5.197, 10.531, 1.083], [9.413, 10.416, 6.754], [7.108, 3.87, 1.276], [9.726, 8.61, 1.06], [10.284, 4.17, 1.342], [2.215, 8.298, 2.932], [5.842, 2.662, 8.536], [3.07, 1.435, 10.22], [8.116, 10.052, 10.625], [4.679, 3.568, 0.01], [7.467, 0.288, 4.948], [5.884, 3.081, 3.485], [10.73, 0.855, 5.13], [7.121, 5.096, 6.791], [8.371, 1.665, 7.948], [7.58, 4.117, 9.355], [5.108, 10.868, 9.048], [9.81, 6.378, 2.736], [2.783, 6.326, 4.585], [0.943, 7.116, 1.107], [4.238, 5.005, 2.578], [3.222, 2.395, 1.963], [8.104, 4.631, 3.929], [2.411, 3.645, 9.265], [1.78, 10.188, 4.77], [3.388, 5.4, 6.85], [1.974, 7.586, 8.813], [3.035, 3.274, 4.779], [7.59, 1.094, 2.39], [1.214, 3.083, 6.941], [0.066, 1.047, 8.261], [6.224, 2.419, 6.079], [9.205, 7.199, 8.502], [3.359, 1.538, 6.963], [9.407, 6.277, 5.913], [2.445, 10.527, 8.501], [1.06, 4.991, 3.317], [6.778, 7.886, 9.797], [9.227, 6.492, 10.918], [10.721, 3.973, 5.09]], "Ta": [[10.032, 4.519, 3.364], [5.032, 7.055, 10.794], [7.57, 6.285, 5.338], [10.382, 1.885, 1.293], [7.403, 3.343, 7.487], [8.996, 8.187, 2.85], [2.819, 3.231, 0.235], [1.167, 9.205, 8.652], [5.721, 9.154, 8.47], [8.744, 8.175, 10.121], [3.199, 9.837, 3.681], [7.018, 10.82, 1.143], [10.777, 9.943, 5.268], [7.717, 9.81, 6.12], [10.906, 5.699, 0.38], [6.508, 3.188, 10.586], [10.091, 5.773, 7.64], [4.108, 2.457, 3.559]], "Zr": [[7.601, 2.163, 4.18], [5.187, 1.179, 7.302], [3.516, 10.49, 10.769], [2.589, 6.246, 2.476], [10.339, 2.277, 6.578], [2.019, 1.754, 8.355], [2.482, 5.603, 8.583], [4.363, 6.933, 5.708], [6.257, 5.18, 2.649], [1.745, 4.682, 5.396], [0.887, 9.242, 1.587], [9.144, 0.259, 9.064]]}}, "structure_relaxed_by_dft": {"cubic_cell_side_angstrom": 10.887, "positions_angstrom": {"O": [[4.637, 7.956, 7.452], [10.18, 9.331, 9.319], [4.173, 0.624, 4.007], [5.728, 5.719, 4.753], [7.675, 9.474, 8.142], [10.756, 0.164, 1.794], [6.27, 6.363, 1.039], [8.899, 8.908, 4.771], [5.823, 10.225, 6.705], [4.425, 8.576, 4.476], [0.253, 5.45, 9.431], [9.623, 2.592, 3.145], [7.496, 6.995, 3.466], [7.52, 9.301, 2.229], [0.944, 2.349, 0.62], [4.44, 8.74, 9.974], [8.568, 2.665, 5.854], [0.521, 8.901, 6.783], [10.704, 8.933, 3.41], [6.654, 1.45, 10.769], [6.919, 7.881, 6.034], [1.643, 9.533, 10.58], [1.91, 4.867, 0.715], [2.687, 10.396, 1.851], [9.514, 3.872, 7.69], [4.261, 5.808, 9.531], [9.351, 1.489, 10.584], [0.908, 5.828, 6.99], [3.7, 7.262, 1.077], [5.188, 10.492, 1.186], [9.368, 10.462, 6.666], [7.098, 3.897, 1.25], [9.646, 8.6, 1.016], [10.15, 4.123, 1.355], [2.221, 8.253, 2.91], [5.714, 2.909, 8.504], [2.999, 1.406, 10.196], [8.0, 10.033, 10.528], [4.579, 3.593, 0.079], [7.386, 0.28, 4.846], [5.901, 3.01, 3.382], [10.803, 0.784, 4.995], [7.182, 5.13, 6.822], [7.759, 1.414, 8.001], [7.664, 4.067, 9.34], [5.089, 10.856, 9.045], [9.749, 6.333, 2.596], [2.829, 6.333, 4.553], [0.91, 7.109, 1.063], [4.227, 4.977, 2.577], [3.186, 2.331, 1.998], [8.094, 4.588, 3.977], [2.337, 3.61, 9.271], [1.837, 10.018, 4.84], [3.394, 5.387, 6.817], [1.995, 7.51, 8.832], [3.039, 3.283, 4.772], [7.837, 1.15, 2.273], [1.337, 3.114, 6.876], [10.86, 1.191, 8.144], [6.191, 2.538, 6.009], [9.175, 7.136, 8.423], [3.444, 1.543, 6.997], [9.422, 6.234, 5.854], [2.336, 10.486, 8.348], [1.047, 5.029, 3.315], [6.724, 7.826, 9.734], [9.126, 6.478, 10.829], [10.705, 3.98, 5.093]], "Ta": [[10.004, 4.526, 3.349], [5.002, 7.009, 10.715], [7.585, 6.264, 5.307], [10.193, 1.832, 1.321], [7.422, 3.36, 7.482], [8.942, 8.16, 2.803], [2.723, 3.171, 0.293], [1.151, 9.114, 8.626], [5.696, 9.141, 8.434], [8.679, 8.15, 10.009], [3.23, 9.763, 3.679], [7.02, 10.814, 1.123], [10.763, 9.819, 5.232], [7.674, 9.778, 6.071], [10.795, 5.672, 0.409], [6.41, 3.25, 10.519], [10.046, 5.666, 7.624], [4.11, 2.438, 3.572]], "Zr": [[7.617, 2.157, 4.148], [5.297, 1.272, 7.329], [3.551, 10.452, 10.781], [2.579, 6.226, 2.449], [10.469, 2.273, 6.346], [2.025, 1.747, 8.303], [2.473, 5.542, 8.558], [4.41, 6.903, 5.695], [6.231, 5.15, 2.639], [1.797, 4.716, 5.381], [0.895, 9.203, 1.559], [9.065, 0.303, 8.923]]}}, "run_times": ["melt and quench on the learned potential PET-MAD-S 1.6 (with VASP's single points, to correct its pressure), 6 runs (99 atoms): 5,823 to 7,791 s each on 4 vCPUs (AMD EPYC, Intel Xeon).", "r²SCAN+rVV10 relaxation in VASP, 6 runs (99 atoms): 301 to 1,187 s each on 16 vCPUs (AMD EPYC, Intel Xeon).", "r²SCAN response to a field in VASP, 4 runs (99 atoms): 1,424 to 2,601 s each on 16 vCPUs (AMD EPYC, Intel Xeon).", "r²SCAN+rVV10 force constants in VASP, 4 runs (99 atoms): 466 to 764 s each on 16 vCPUs (AMD EPYC, Intel Xeon).", "r²SCAN+rVV10 elastic constants in VASP, 6 runs (99 atoms): 778 to 1,481 s each on 16 vCPUs (AMD EPYC).", "HSE06 levels in VASP, 4 runs (99 atoms): 163 to 409 s each on 16 vCPUs (AMD EPYC, Intel Xeon).", "r²SCAN optical spectrum in VASP, 4 runs (99 atoms): 481 to 1,045 s each on 16 vCPUs (AMD EPYC, Intel Xeon)."]}